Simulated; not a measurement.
{"formula": "BaAg3Sb2", "space_group": "P-3m1", "property": "orbital make-up of the electronic states", "method": {"name": "r²SCAN+rVV10, with Löwdin's projections of the states", "program": "our DFT code", "known_error": "In our tests on 61 crystals, our DFT code and VASP agreed within 0.05 eV on a centre and 1 point on a share nine times in ten, but another choice of orbitals often changes a share by 10 to 60% of itself, and typically moves a centre by 0.1 eV, or by 0.3 for an early metal's d and 0.7 for a metal's p."}, "notes": ["Our DFT code projects the states on free atoms' orbitals, made orthogonal by Löwdin's method, and our own script averages over energy, so counts and shares are approximate.", "A shell's centre is the mean energy of the middle 80% of its filled states, over all its element's atoms, and its marks are the means around their 10% and 90% points. Its count includes its share of the bonds, so a formally empty shell has one too.", "Energies are from the Fermi level, and states are counted down to −12 eV, or −17 for Ba 5p, Sb 5s and Sb 5p. A shell may have gaps between its marks, so its centre is a mean and needn't be a level. Weight in a distant band can pull a mark far out, and the centre too.", "Densities of states are of both spins, and are converged to about 5%, except beside narrow peaks and in dips. Those at the Fermi level are averaged over about 0.1 eV, so beside a steep edge they take in its tail.", "The rest of the states lies in shells that aren't named, such as most elements' outer s, or in no orbital, as between the atoms. Most metals' empty p shells aren't projected on, so their neighbours' counts and shares take in part of that weight.", "The empty d shell of Ba is projected on for the shares, and not for the counts.", "The d shell of Ba is wide enough to take in part of the neighbours' states, so its weight at the Fermi level can be too high.", "These states are calculated without spin–orbit coupling, which would split Ba 5p and Sb 5p."], "structure": {"cell": {"a": 4.669, "c": 8.125}, "sites": [["Ba", "1a", 0, 0, 0], ["Ag", "1b", 0, 0, 0.5], ["Ag", "2d", "1/3", "2/3", 0.3672], ["Sb", "2d", "1/3", "2/3", 0.7329]], "relaxed_in": "r²SCAN+rVV10", "starting_structure": "a calculated one from the Open Quantum Materials Database"}, "values": {"filled_shells": {"Ba 5p": {"electrons_per_atom": 6.0, "centre_eV": -13.47, "lower_mark_eV": -13.6, "upper_mark_eV": -12.9}, "Ag 4d": {"electrons_per_atom": 9.8, "centre_eV": -4.67, "lower_mark_eV": -5.6, "upper_mark_eV": -3.5}, "Sb 5s": {"electrons_per_atom": 1.8, "centre_eV": -9.16, "lower_mark_eV": -10.0, "upper_mark_eV": -4.5}, "Sb 5p": {"electrons_per_atom": 4.3, "centre_eV": -2.29, "lower_mark_eV": -5.4, "upper_mark_eV": -0.3}}, "states_at_the_fermi_level_per_eV_per_atom": 0.51, "mean_states_per_eV_per_atom_in_ranges_from_the_fermi_level": {"−1.5 to 0 eV": 0.54, "−0.3 to 0 eV": 0.61, "0 to 0.3 eV": 0.37, "0 to 1.5 eV": 0.12}, "shares_at_the_fermi_level_percent": {"Sb 5p": 66, "Ba 5d": 14, "Ag 4d": 13, "Sb 5s": 1, "the rest": 5}, "states_at_the_fermi_level_per_eV_per_atom_of_its_element": {"Ba 5d": 0.43, "Ag 4d": 0.14, "Sb 5s": 0.016, "Sb 5p": 1.02}}, "ground_state": {"method": "r²SCAN+rVV10", "program": "our DFT code", "energy_above_hull_meV_per_atom": 89, "magnetic_order": "none"}, "notes_on_the_results": {"notes": ["Within 1.5 eV of the Fermi level the density of states, per eV and atom and averaged over about 0.1 eV, is highest (0.62) at −0.15 eV. It stays above half of that from −2.18 to +0.23 eV, which reaches beyond those 1.5 eV. Unaveraged, it is under 0.002, as in a gap or a very light band, from about +0.84 to +1.24 eV.", "The remaining notes are on the crystal's structure and ground state.", "Another structure of this formula, one from Alexandria in space group C2/m, lies 61 meV per atom below the crystal."]}, "run_times": {"this_property": ["Our DFT code, r²SCAN+rVV10 single point with density of states, 2 runs (6 atoms, 405 k-points, 2,048-point k-mesh for the density of states): 14 to 16 s each on 16 vCPUs (Intel Xeon).", "Of these, the runs added for the analysis of the shells (methods run: r²SCAN+rVV10) used 4.3 vCPU-minutes.", "Of these, the runs added for the analysis of the Fermi level (methods run: r²SCAN+rVV10) used 3.7 vCPU-minutes.", "A calculation may also rest on runs that weren't added for it."]}}